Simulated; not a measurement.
{"formula": "Ni5SbSe2", "space_group": "I4/mmm", "property": "relaxed structure and formation energy", "method": {"name": "r²SCAN+rVV10", "program": "dft", "known_error": "On layered crystals in our tests, it missed measured formation enthalpies by 0.08 eV per atom and volumes by 1.9% on average. Its competing phases and elements may have used any of our builds. Put on one zero, their energies agreed within 0.13 meV per atom in nine of ten, but about one magnetic run in fifty ended in another state."}, "notes": ["A learned potential took the relaxation's first steps, and DFT finished it. No distortion of lower symmetry was looked for, except any that an order of spins or orbitals brings, so the crystal may be unstable against one.", "The values with spin–orbit coupling rest on a further run, with no atom moved. All the others leave it out.", "The hull is built from a list of measured and predicted phases of these elements, in the same method. Most of those were relaxed by a learned potential and then loosely by DFT, which in a few left the potential's cell as it was.", "In our tests the cohesive energies of 22 transition metals missed by 0.4 eV per atom on average, and a compound carries its elements' errors in proportion.", "The states at the Fermi level are averaged over about 0.1 eV.", "A label such as Ni1 counts that element's sites, in the structure's order.", "The formation energy is relative to ferromagnetic fcc Ni, rhombohedral Sb and trigonal Se.", "Our list of phases has no other structure of this formula, so none was compared."], "structure": {"cell": {"a": 3.705, "c": 17.75}, "sites": [["Ni", "2a", 0, 0, 0], ["Ni", "8g", 0, 0.5, 0.1013], ["Sb", "2b", 0, 0, 0.5], ["Se", "4e", 0, 0, 0.1799]], "relaxed_in": "r²SCAN+rVV10", "before_relaxation": {"source": "a calculated one from the Alexandria database", "space_group": "I4/mmm", "cell": {"a": 3.771, "c": 18.404}, "sites": [["Ni", "2a", 0, 0, 0], ["Ni", "8g", 0, 0.5, 0.0991], ["Sb", "2b", 0, 0, 0.5], ["Se", "4e", 0, 0, 0.1744]]}}, "values": {"formation_energy_eV_per_atom": -0.255, "energy_above_hull_meV_per_atom": 0, "cohesive_energy_eV_per_atom": 4.35, "band_gap_eV": 0.0, "states_at_fermi_level_per_eV_per_atom": 0.66, "unenhanced_sommerfeld_coefficient_mJ_per_K2_per_mol_of_atoms": 1.56, "density_g_per_cm3": 7.81, "volume_Å3_per_atom": 15.23, "magnetic_order": "none", "list_of_orders": [{"order": "parallel spins", "energy_meV_per_magnetic_atom": -0.6}, {"order": "no moments", "energy_meV_per_magnetic_atom": 0}], "formation_energy_with_spin_orbit_eV_per_atom": -0.252, "band_gap_with_spin_orbit_eV": 0.0, "states_at_fermi_level_with_spin_orbit_per_eV_per_atom": 0.66, "dimensions_of_bonding": 2, "is_polar": false, "nearest_neighbours_Å": {"Ni–Se": 2.32, "Ni–Ni": 2.58, "Ni–Sb": 2.58}, "neighbours": {"Ni1": "8 Ni at 2.58 Å and 4 Sb at 2.62 Å [cuboctahedron]", "Ni2": "2 Se at 2.32 Å (106° apart), 6 Ni (2 at 2.58 and 4 at 2.62 Å) and 2 Sb at 2.58 Å", "Sb": "12 Ni (8 at 2.58 and 4 at 2.62 Å) [cuboctahedron]", "Se": "4 Ni at 2.32 Å"}, "shortest_distances_of_other_pairs_Å": {"Sb–Sb": 3.7}, "lowest_mixture_of_other_formulas": [{"formula": "Ni3Se2", "space_group": "R32", "share_of_atoms": 0.625, "formation_energy_eV_per_atom": -0.295, "structure_is_from": "the Materials Project"}, {"formula": "NiSb", "space_group": "P6_3/mmc", "share_of_atoms": 0.25, "formation_energy_eV_per_atom": -0.273, "structure_is_from": "the Materials Project"}, {"formula": "Ni", "share_of_atoms": 0.125}], "energy_above_that_mixture_meV_per_atom": -2}, "notes_on_the_results": {"notes": ["The strongest bonds, judged by their lengths, form layers, and the shortest contact between those is Se–Se at 3.61 Å.", "The relaxed crystal is itself among the listed phases, one from Alexandria.", "This is the lowest state found from eight collinear starts. The list's distances and energies, per magnetic atom, are from rougher runs with fewer k-points, on the structure relaxed from parallel spins. The differences below zero are too small for those runs to tell, and the lowest had no final run. The atoms that count as magnetic here are 4/5 of the Ni."]}, "run_times": {"relaxation_and_ground_state": ["The learned potential PET-OMat, first guess at the structure, which DFT may not use (8 atoms): 11 s on 4 vCPUs (AMD EPYC).", "r²SCAN+rVV10 single point, 8 runs (8 atoms): from 9 s (256 k-points, light settings) to 37 s (256 k-points, spin-polarised, light settings) on 4 vCPUs (AMD EPYC), summing to 2.8 min.", "r²SCAN+rVV10 single point, 2 runs (16 atoms, 128 k-points, spin-polarised, light settings): 11 to 20 s each on 16 vCPUs (AMD EPYC).", "r²SCAN+rVV10 relaxation, 6 runs (8 atoms): from 12 s (288 k-points, 7 steps) to 31 s (800 k-points, spin-polarised, 6 steps) on 16 vCPUs (AMD EPYC), summing to 2.0 min.", "r²SCAN+rVV10 single point with band energies (8 atoms, 512 k-points, bands at 184 k-points): 11 s on 16 vCPUs (AMD EPYC).", "r²SCAN+rVV10 single point with density of states (8 atoms, 144 k-points, 1,152-point k-mesh for the density of states): 14 s on 4 vCPUs (AMD EPYC).", "r²SCAN+rVV10+SOC single point with density of states (8 atoms, 144 k-points, 1,152-point k-mesh for the density of states): 16 s on 16 vCPUs (AMD EPYC).", "Together these used 60 vCPU-minutes."]}}